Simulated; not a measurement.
{"formula": "Ni2Mo3O8", "space_group": "P6_3mc", "property": "dielectric response", "method": {"name": "r²SCAN+U (U = 2.4 eV on Ni and 2.7 eV on Mo) finite displacements for the vibrations and the Born charges, by forces and Berry phases, and HSE06 perturbation theory for the electronic permittivity, at 0 K, in its magnetic order and averaged over that order's domains", "program": "dft", "known_error": "In our tests of this method on magnetic insulators in which HSE06 gave a value, most of them with a U, the electronic permittivity was typically 5% from the measured one (12 crystals, whose mean errors reached 10%), and the static one typically 7% (15, many measured at room temperature, whose mean errors reached 21%)."}, "notes": ["The indices and the reflectance, at normal incidence, hold well below the gap and above the vibrations, and the polarisability is by Clausius and Mossotti's relation. A single permittivity is a mean over directions, and the single index and the reflectance follow from the mean electronic permittivity. The principal indices are listed lowest first, and the birefringence is their spread.", "Tensors have x along a and y in the plane of a and b, and a Born tensor is that of the atom at its site's listed position, with a row for each direction of the field. An element's sites are numbered in the structure's order.", "The listed frequencies are harmonic, at Γ and transverse, with each degenerate set given once. Stability away from Γ wasn't calculated.", "The static permittivity is for a cell that keeps its shape, so it leaves out any part from a piezoelectric strain.", "The remaining notes are on the crystal's structure and ground state.", "In our tests on oxides of divalent Mn or Ni, the gap in r²SCAN with a U was mostly too narrow, by up to 1.8 eV.", "r²SCAN+U can choose the wrong magnetic order, or give one to a crystal that really has none.", "A U works against bonds between atoms of Mo or W, and favours moments in their place: in our tests with r²SCAN, it removed the pairs of MoO₂'s measured structure, and took the real La₂Mo₂O₇ from 9 to 67 meV per atom above the hull. This crystal has such bonds, so its energy above the hull is probably too high."], "caution": "Some of these results are doubtful; see the notes after them.", "structure": {"cell": {"a": 5.745, "c": 9.937}, "sites": [["Ni", "2b", "1/3", "2/3", 0], ["Ni", "2b", "1/3", "2/3", 0.4379], ["Mo", "6c", 0.1456, 0.8544, 0.7007], ["O", "2a", 0, 0, 0.0584], ["O", "2b", "1/3", "2/3", 0.8027], ["O", "6c", 0.1691, 0.8309, 0.3165], ["O", "6c", 0.4886, 0.5114, 0.5843]], "relaxed_in": "r²SCAN+U (U = 2.4 eV on Ni and 2.7 eV on Mo)", "starting_structure": "a calculated one from the Materials Cloud three-dimensional crystals database, as copied in the data set Massive Atomic Diversity"}, "values": {"static_permittivity": 11.4, "electronic_permittivity": 5.93, "ionic_permittivity": 5.48, "refractive_index": 2.43, "principal_refractive_indices": [2.117, 2.579, 2.579], "birefringence": 0.462, "reflectance_below_the_gap": 0.174, "electronic_polarisability_Å3_per_formula_unit": 21.1, "static_permittivity_tensor": [[13.1, 0, 0], [0, 13.1, 0], [0, 0, 7.99]], "electronic_permittivity_tensor": [[6.65, 0, 0], [0, 6.65, 0], [0, 0, 4.48]], "born_charges_e": [{"site": "Ni1", "mean": 2.28, "tensor": [[2.01, 0, 0], [0, 2.01, 0], [0, 0, 2.81]]}, {"site": "Ni2", "mean": 2.45, "tensor": [[2.09, 0, 0], [0, 2.09, 0], [0, 0, 3.16]]}, {"site": "Mo", "mean": 3.42, "tensor": [[4.13, -0.42, -1.19], [-0.42, 3.65, 0.69], [-0.87, 0.5, 2.46]]}, {"site": "O1", "mean": -0.5, "tensor": [[-0.15, 0, 0], [0, -0.15, 0], [0, 0, -1.2]]}, {"site": "O2", "mean": -2.83, "tensor": [[-3.24, 0, 0], [0, -3.24, 0], [0, 0, -2.03]]}, {"site": "O3", "mean": -1.32, "tensor": [[-1.53, 0.43, -0.78], [0.43, -1.03, 0.45], [-0.55, 0.32, -1.42]]}, {"site": "O4", "mean": -2.56, "tensor": [[-2.32, -0.92, -0.06], [-0.92, -3.39, 0.03], [0.14, -0.08, -1.95]]}], "infrared_active_frequencies_cm-1": [165, 196, 207, 226, 271, 299, 318, 352, 373, 453, 454, 456, 465, 486, 519, 541, 567, 659, 744, 745, 800], "permittivity_that_each_adds": [0.04, 0.05, 0.0, 0.28, 0.51, 0.1, 0.88, 0.51, 0.08, 0.33, 0.5, 0.46, 0.02, 1.02, 0.25, 0.07, 0.02, 0.01, 0.04, 0.2, 0.1], "other_optical_frequencies_cm-1": [55, 148, 149, 158, 164, 197, 213, 218, 251, 284, 328, 359, 363, 391, 395, 418, 419, 448, 454, 460, 489, 498, 523, 566, 581, 647, 749, 753, 837], "highest_polar_longitudinal_frequency_cm-1": 838}, "ground_state": {"method": "r²SCAN+U", "program": "dft", "energy_above_hull_meV_per_atom": 127, "magnetic_order": "antiferromagnetic"}, "notes_on_the_results": {"notes": ["Perturbation theory here doesn't take r²SCAN with spin, so the electronic permittivity is HSE06's, on the same structure. The field's k-mesh was a little too coarse. So HSE06's response is corrected by half of the change that PBEsol+U shows from that mesh to a converged one, since HSE06's electronic permittivity changed by about that share in our tests. Uncorrected, the mean electronic permittivity is 5.92.", "Of the 5.48 that the ions add to the mean permittivity, 1.02 comes from the vibration at 486 cm⁻¹ (kinetic energy 96% O), 0.88 from that at 318 cm⁻¹ (68% O and 29% Mo) and 0.51 from that at 352 cm⁻¹ (64% Mo and 30% O). The lowest vibration that adds 0.1 or more is at 226 cm⁻¹ (47% Ni and 45% Mo), and adds 0.28. The polar vibrations' mean frequency, weighted by what each adds and taken over inverse squares, is 370 cm⁻¹. That leaves out those under 226 cm⁻¹, which together add only 0.09.", "The lowest optical vibration's kinetic energy is 65% Mo, 22% O and 13% Ni, and the highest one's 86% O and 13% Mo.", "For comparison, the crystal was relaxed again and calculated wholly in PBEsol, with a U of 4.38 eV on Mo and 6.2 eV on Ni. Its volume there is 0.3% smaller. That gives a mean electronic permittivity of 6.77 and a static one of 12.0, with the lowest vibration at 52 cm⁻¹. That relaxation, and any run in PBEsol with phonons or Berry phases, count in this record's times, but not in its values."]}, "run_times": {"this_property": ["r²SCAN+U finite-difference Γ-point phonons with their ground state (52 atoms, 24 k-points, spin-polarised): 4.3 h on 16 vCPUs (AMD EPYC).", "r²SCAN+U single point with Berry-phase polarisation, 47 runs (52 atoms, 45 k-points, spin-polarised): 8.0 to 19 min each on 16 vCPUs (AMD EPYC), summing to 10 h.", "HSE06 single point (52 atoms, 12 k-points, spin-polarised): 38 min on 16 vCPUs (AMD EPYC).", "HSE06 DFPT permittivity and Born charges with their ground state (52 atoms, 12 k-points, spin-polarised): 3.2 h on 32 vCPUs (AMD EPYC).", "PBEsol+U single point (52 atoms, 16 k-points, spin-polarised): 3.1 min on 4 vCPUs (AMD EPYC).", "PBEsol+U single point, 2 runs (52 atoms, 72 k-points, spin-polarised): 2.7 to 5.3 min each on 16 vCPUs (AMD EPYC).", "PBEsol+U single point with band energies, 6 runs (52 atoms, 72 k-points, spin-polarised): from 3.7 min (bands at 29 k-points) to 10 min (bands at 55 k-points) on 16 vCPUs (AMD EPYC), summing to 42 min.", "PBEsol+U DFPT permittivity and Born charges with their ground state (52 atoms, 12 k-points, spin-polarised): 24 min on 16 vCPUs (AMD EPYC).", "PBEsol+U DFPT permittivity and Born charges with their ground state (52 atoms, 24 k-points, 96-point k-mesh for the field's response in a reduced basis, spin-polarised): 15 min on 32 vCPUs (AMD EPYC).", "PBEsol+U relaxation (52 atoms, 16 k-points, spin-polarised, 6 steps): 3.2 min on 16 vCPUs (AMD EPYC).", "PBEsol+U DFPT Γ-point phonons, permittivity and Born charges with their ground state (52 atoms, 24 k-points, 96-point k-mesh for the field's response in a reduced basis, spin-polarised): 3.7 h on 32 vCPUs (AMD EPYC).", "Together these used 489 vCPU-hours."]}}